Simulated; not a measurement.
{"material": "amorphous Sn₄₆In₂₇Al₁₆Zn₁₁ oxide", "nominal_atomic_percent": {"Al": 5.98, "In": 10.09, "O": 62.62, "Sn": 17.2, "Zn": 4.11}, "how_its_cells_were_made": "The learned potential PET-MAD-S 1.6 cooled 6 melts of about 99 atoms (starting temperature 3400 to 3900 K) at 74 to 87 K/ps, with its pressure corrected to DFT's, to 45% of their starting temperature, and then to 300 K in a few ps. VASP, in r²SCAN+rVV10 without spin, then relaxed each glass's atoms and volume at 0 K. Springs kept the hot anions from pairing. So fast a quench leaves more disorder than a real glass has, and the composition may really crystallise or unmix.", "cell": "Number 5 of 6. One cell's values scatter about the glass's.", "atoms_in_the_cell": {"Al": 6, "In": 10, "O": 62, "Sn": 17, "Zn": 4}, "structure": {"method": "A learned potential's quench, last relaxed in r²SCAN+rVV10 by our DFT code.", "cubic_cell_side_angstrom": 10.768, "positions_angstrom": {"Al": [[1.59, 3.69, 9.82], [10.52, 6.09, 10.43], [2.55, 0.71, 8.83], [2.86, 6.01, 7.99], [10.61, 3.45, 1.54], [3.21, 3.53, 1.9]], "In": [[3.23, 8.78, 10.42], [2.71, 5.99, 4.77], [4.71, 6.2, 2.15], [4.88, 0.24, 2.91], [10.48, 10.52, 5.91], [10.42, 8.85, 0.58], [8.31, 9.67, 8.44], [1.16, 2.83, 4.37], [5.24, 3.27, 3.94], [1.97, 8.64, 2.91]], "O": [[10.31, 3.26, 7.19], [7.59, 7.96, 9.56], [1.35, 6.71, 6.95], [3.29, 0.2, 10.32], [3.08, 7.8, 8.53], [0.09, 1.83, 0.53], [3.03, 10.22, 3.6], [5.51, 10.07, 1.14], [3.94, 2.11, 2.72], [9.83, 8.87, 7.25], [8.75, 7.74, 3.88], [8.79, 5.98, 0.01], [7.35, 4.44, 7.53], [1.44, 9.29, 6.08], [3.85, 7.47, 3.52], [1.17, 10.33, 8.73], [9.73, 5.84, 8.47], [1.37, 1.03, 5.33], [0.0, 6.95, 1.41], [4.81, 4.36, 1.29], [7.05, 4.11, 3.11], [9.58, 10.45, 10.2], [2.97, 3.4, 0.08], [5.15, 9.29, 9.43], [1.5, 2.14, 8.93], [3.53, 0.37, 7.44], [1.53, 4.43, 5.54], [1.65, 4.89, 8.58], [8.86, 2.39, 9.35], [3.82, 6.17, 6.49], [10.56, 9.71, 2.73], [6.77, 9.46, 6.95], [8.62, 3.08, 1.24], [4.34, 4.95, 8.62], [4.88, 3.47, 5.96], [6.73, 6.67, 1.81], [8.42, 0.66, 2.07], [1.17, 7.11, 3.96], [1.48, 3.57, 2.4], [0.33, 4.44, 0.05], [4.75, 0.69, 5.2], [10.28, 2.26, 3.18], [6.22, 6.0, 5.09], [6.84, 1.46, 6.95], [6.08, 2.06, 0.45], [8.25, 8.9, 1.23], [3.68, 4.69, 3.41], [0.43, 7.64, 9.72], [8.32, 3.13, 5.22], [4.61, 7.46, 0.47], [4.72, 2.11, 8.98], [9.58, 4.8, 2.5], [9.76, 5.64, 5.23], [6.54, 1.5, 3.79], [4.33, 8.81, 5.91], [7.15, 0.16, 9.69], [6.72, 4.74, 10.26], [1.75, 9.16, 0.97], [6.44, 9.5, 3.88], [8.7, 10.76, 4.78], [9.5, 0.75, 7.49], [6.2, 6.77, 7.82]], "Sn": [[5.25, 0.51, 10.19], [3.02, 10.46, 5.6], [5.1, 8.44, 7.66], [0.9, 8.42, 7.89], [5.5, 5.14, 6.83], [8.29, 2.4, 3.35], [7.73, 4.95, 1.35], [6.71, 0.1, 5.47], [0.09, 5.12, 6.9], [8.04, 1.43, 0.2], [10.54, 1.17, 9.25], [8.44, 2.64, 7.23], [8.45, 9.53, 3.11], [10.17, 6.5, 3.36], [7.79, 5.96, 8.96], [4.94, 3.74, 10.16], [6.49, 8.31, 0.47]], "Zn": [[4.86, 1.87, 7.04], [10.69, 0.67, 2.0], [5.54, 7.82, 4.61], [7.93, 5.13, 4.95]]}}, "density": {"method": "The volume that VASP's r²SCAN+rVV10 gave after the learned potential's quench.", "known_error": "It was 4% from the measured density (root mean square) in 45 oxide glasses and dense films.", "g_per_cm3": 6.09}, "thermal_conductivity": {"method": "Calculated by the harmonic theory of Allen and Feldman, in r²SCAN+rVV10 without spin, by our plane-wave PAW DFT code. That relaxed the cell's atoms again at its volume, to 0.003 eV/Å, and found its force constants by perturbation theory, at 500 eV and Γ. They were interpolated to 4×4×4 wavevectors, with the long-ranged forces of the Born charges. A mode's diffusivity sums its couplings to the others by the heat flux, and we gave that sum's delta function a Gaussian's standard deviation of 1.1 meV, which is four spacings of the lower half of the modes. The modes have Bose–Einstein statistics, and the structure is frozen at every temperature. Anharmonicity, the long free paths of sound waves, any electrons' heat and a film's interfaces are left out.", "known_error": "It usually reads low, and it failed its check on films. For about 55 bulk oxide glasses at room temperature, it gave a median 0.8 of the measured value, and 0.65 to 1.1 for eight in ten. About a quarter of those were measured as diffusivities, which we multiplied by our own heat capacities. For 19 oxide and nitride films the median was 0.8 too, but that range was 0.5 to 1.6, and it predicted the changes between one laboratory's films no better than assuming none. In–Zn and In–Ga–Zn oxides read 0.45 to 0.75, and no oxide of Hf or Zr could be checked. Other temperatures are nearly unchecked, and the cold values can be much lower still, as Si₃N₄'s was at 100 K.", "at_300_k_w_per_m_k": 0.794, "along_x_y_and_z_at_300_k_w_per_m_k": [0.814, 0.79, 0.777], "by_temperature_w_per_m_k": {"100 K": 0.424, "150 K": 0.57, "200 K": 0.672, "250 K": 0.743, "300 K": 0.794, "400 K": 0.856, "500 K": 0.89, "600 K": 0.911}}, "dielectric_response": {"method": "Perturbation theory in r²SCAN+rVV10 by our DFT code, on a shifted 2×2×2 mesh, with the ions' part from the harmonic modes at Γ. One soft mode can dominate that part in a cell.", "known_error": "These weren't themselves checked against measurements. In 356 oxide cells both constants were a median 2% above those of a method in VASP, whose static constant erred by about 25% against measured oxides. That one was 1.6 to 1.8 times too high for five of nine films with much La or Zr, and only 0.4 to 0.6 of the four highest measured constants, those of Nb₂O₅, SrTa₂O₆, LaLuO₃ and a bismuth borate.", "electronic_dielectric_constant": 4.04, "static_dielectric_constant": 13.5, "mean_born_charges_e": {"Al": 2.96, "In": 3.26, "O": -2.06, "Sn": 4.05, "Zn": 2.13}}, "run_times": ["r²SCAN+rVV10 relaxation, perturbation theory with a field and Allen–Feldman sums in our DFT code (99 atoms): 578 s on 16 vCPUs (AMD EPYC)."]}